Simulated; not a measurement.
{"formula": "Na2MgSn2S6", "space_group": "C2/m", "property": "refractive index and optical absorption", "method": {"name": "r²SCAN by independent particles, moved to HSE06's gap, without excitons, local fields, phonons or spin–orbit coupling", "program": "dft", "known_error": "In our tests on 54 crystals with direct gaps over 1.2 eV, it missed the refractive index measured below the gap by 3% on average, while Abbe numbers were about a quarter too high, and absorption near the edge was often only half the measured."}, "notes": ["The onsets share the error of HSE06's gap. In our tests on 150 semiconductors to which it gave 1 to 4 eV, HSE06 missed the measured gap by 0.3 eV on average, and was up to about 1 eV too narrow in ionic ones.", "Coordinates of k are in the reciprocal axes of the conventional cell.", "The remaining notes are on the crystal's structure and ground state.", "The gap in r²SCAN is typically 20 to 30% too narrow, by our tests."], "structure": {"cell": {"a": 6.449, "b": 11.175, "c": 7.113, "beta": 107.79}, "sites": [["Na", "4g", 0, 0.165, 0], ["Mg", "2c", 0, 0, 0.5], ["Sn", "4h", 0, 0.3321, 0.5], ["S", "4i", 0.2681, 0, 0.2918], ["S", "8j", 0.2398, 0.1717, 0.7142]], "relaxed_in": "r²SCAN", "starting_structure": "a calculated one from the Alexandria database"}, "values": {"refractive_index_at_long_wavelengths": 2.32, "electronic_permittivity": 5.37, "refractive_index_at_589_nm": 2.45, "refractive_index_at_589_nm_by_polarisation": {"perpendicular to the ab plane": 2.32, "along b": 2.5, "along a": 2.51}, "birefringence_at_long_wavelengths": 0.148, "birefringence_at_589_nm": 0.193, "abbe_number": 13, "onset_of_direct_absorption_at_1_per_μm_eV": 3.1, "onset_above_band_gap_eV": 0.52, "onset_of_direct_absorption_at_10_per_μm_eV": 3.53, "direct_absorption_at_589_nm_per_μm": 0, "efficiency_of_an_ideal_solar_cell_0.5_μm_thick_by_direct_absorption_percent": 3.5}, "ground_state": {"method": "r²SCAN", "program": "dft", "energy_above_hull_meV_per_atom": 0, "magnetic_order": "none"}, "notes_on_the_results": {"notes": ["Every transition is moved up by 0.57 eV, which makes the least direct gap 2.85 eV, as in HSE06. The band gap in HSE06 is 2.58 eV, and without phonons nothing is absorbed between the two.", "The transition across r²SCAN's least direct gap, at the zone-boundary point k = (0.5, 0.5, −0.5), is forbidden or nearly so: its Kane energy 2|p|²/m is under 0.01 eV. The first transition at that point whose mean Kane energy is 1 eV or more lies 1.09 eV higher.", "Some polarisation reaches 1 per μm at 3.03 eV, and at 3.20 eV all of them do, a spread of 0.17 eV. The first polarisation lies at 24° from a and the last nearly perpendicular to the ab plane, 73° apart.", "Up to 10 eV, the mean ε₂, smoothed by 0.1 eV, has peaks of 4.1 at 4.4 eV and 12 at 7.0 eV.", "Sunlight (AM1.5G) offers 5.3 mA/cm² above the band gap of 2.58 eV, of which a film 500 nm thick on a mirror, with no reflection at its front, absorbs 1.7 by direct transitions. With only the radiative loss of a perfect absorber with that gap, a film's efficiency would be 3.5%."]}, "run_times": {"this_property": ["HSE06 single point with band energies (11 atoms, 36 k-points, bands at 6 k-points): 40 s on 16 vCPUs (Intel Xeon).", "r²SCAN single point with independent-particle optics (11 atoms, 80 k-points, 93 bands, k·p interpolation between the k-points): 81 s on 4 vCPUs (Intel Xeon).", "r²SCAN single point with independent-particle optics (11 atoms, 80 k-points, 1 k-point for the optics, 19 empty bands): 19 s on 4 vCPUs (Intel Xeon).", "Together these used 17 vCPU-minutes."]}}